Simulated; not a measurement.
{"formula": "V5Al2C3", "space_group": "R-3m", "property": "Raman spectrum", "method": {"name": "harmonic modes at Γ, from force constants by perturbation theory in r²SCAN", "program": "The DFT code, with our own scripts for the modes and their symmetries", "known_error": "In our tests on 8 metals, half of 23 measured Raman lines were met within 2.1%, but three were 13 to 15% off."}, "notes": ["Only a few kinds of bond are examined in naming a mode's motion, so it may also stretch others.", "The lines' areas aren't calculated.", "The k-points can move a metal's low modes far: in our tests a denser mesh raised one by half in one metal, and made a large imaginary one real in another."], "caution": "Some of these results are doubtful; see the notes after them.", "values": {"lines_allowed_by_symmetry": 8, "strongest_line_cm-1": null, "strongest_line_percent_of_area": null, "strongest_line_efficiency_1e-9_per_cm_per_sr": null, "total_efficiency_1e-9_per_cm_per_sr": null, "lines": [{"frequency_cm-1": 143, "symmetry": "Eg", "kinetic_energy_and_motion": "Al 57%, V 40%"}, {"frequency_cm-1": 204, "symmetry": "Eg", "kinetic_energy_and_motion": "V 62%, Al 35%"}, {"frequency_cm-1": 226, "symmetry": "A1g", "kinetic_energy_and_motion": "V 57%, Al 40%"}, {"frequency_cm-1": 255, "symmetry": "Eg", "kinetic_energy_and_motion": "V 92%"}, {"frequency_cm-1": 326, "symmetry": "A1g", "kinetic_energy_and_motion": "V 77%, Al 22%"}, {"frequency_cm-1": 383, "symmetry": "A1g", "kinetic_energy_and_motion": "V 61%, Al 38%"}, {"frequency_cm-1": 663, "symmetry": "Eg", "kinetic_energy_and_motion": "C 94%; stretches V–C"}, {"frequency_cm-1": 708, "symmetry": "A1g", "kinetic_energy_and_motion": "C 95%; stretches V–C"}], "optical_modes_by_where_symmetry_allows_them": {"Raman": "4A1g + 4Eg", "infrared": "5A2u + 5Eu"}}, "structure": {"cell": {"a": 2.899, "c": 46.419}, "sites": [["V", "3a", 0, 0, 0], ["V", "6c", 0, 0, 0.1907], ["V", "6c", 0, 0, 0.2836], ["Al", "6c", 0, 0, 0.0962], ["C", "3b", 0, 0, 0.5], ["C", "6c", 0, 0, 0.3599]], "relaxed_in": "r²SCAN", "starting_structure": "a calculated one, made by putting other elements into a structure from the Materials Project or the Crystallography Open Database and relaxing it with the learned potential PET-OMat"}, "ground_state": {"method": "r²SCAN", "program": "dft", "energy_above_hull_meV_per_atom": 3, "magnetic_order": "none"}, "notes_on_the_results": {"notes": ["In r²SCAN the crystal has no gap, so any laser would be in resonance.", "A separate calculation of its harmonic spectrum, by frozen waves, found no imaginary mode at its own wavevectors."]}, "run_times": {"this_property": ["r²SCAN DFPT Γ-point phonons with their ground state (10 atoms, 968 k-points): 36 min on 16 vCPUs (Intel Xeon)."]}}